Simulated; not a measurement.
{"property": "binding energies and charge levels of a defect pair", "host": "wurtzite AlN", "formula": "AlN", "space_group": "P6_3mc", "defect": "Li on a site of Al next to Y on a site of Al", "symbol": "Li_Al–Y_Al", "method": "The defects' values and the gaps are calculated by DFT, and not measured. The main ones are the hybrid HSE06's, with PBE0's and r²SCAN's beside them where those were obtained. The program is the DFT code, a plane-wave PAW code, at 420 eV, with one mean-value k-point in each supercell. In every functional the cell is held at r²SCAN's lattice, and the host's sites and the distances between them are r²SCAN's. At each charge r²SCAN relaxed many starts in the small cell (sites, bonds made or broken, spins and random moves), and the best of those in the main cell. HSE06 then relaxed the best few at the charges that might be stable, with further starts where a carrier might settle on one atom. PBE0, whose gap is wider, relaxed HSE06's lowest states again. Charged cells have Kumagai and Oba's correction (Phys. Rev. B 89, 195205), by our own code, with the static permittivity. Band edges are the perfect crystal's in the same functional, a hybrid's from a coarse mesh plus r²SCAN's change to a fine one, and they aren't shifted to the measured gap. As a check of the size, r²SCAN's lowest structures were relaxed again in the large cell. There is no spin–orbit coupling, dispersion term or vibrational energy. Each run's spin is collinear and fixed. Open shells with no net spin were tried only on dangling bonds in a covalent crystal, or where some moments had turned over by themselves. Holes on separate anions were mostly tried only with parallel spins, so their net spin is undecided.", "known_error": "Against 60 measured levels of pairs, most of them in Si and none a deep one in an oxide, this method's HSE06 missed by 0.09 eV on average and by at most 0.42, so close levels or spins may be in the wrong order, and 14 of the 60 came out metastable or at or beyond a band's edge. Against 18 measured binding energies HSE06 missed by 0.21 eV on average and by at most 0.74, nearly always binding too strongly. Other functionals' values weren't checked against measurements. Levels in wide-gap oxides and nitrides are probably less sure, since they move with the share of exact exchange. The large cell moved about 95% of r²SCAN's levels and bindings by 0.09 eV or less, though it tends to move a layered host's further. Searching 61 defects again, with three times the random moves, found a lower state in HSE06 for 5 of them, by 0.2 to 0.5 eV, and at 7 of 183 stable charges.", "definitions": "The two parts are nearest neighbours of their kinds of site, and an interstitial lies beside its partner or on an atom beside it. A binding energy is the separate parts' energy less the pair's, so it's positive where they attract. At a fixed charge the parts share it in the cheapest way that their counted states allow, which may leave a hole (h⁺) or an electron (e⁻) to the crystal. At a given Fermi level each has its own stable charge, and electrons come and go at that level. A neutral defect is the lowest of its neutral state and its charged ones with their carriers given to the crystal, at the band's edge or self-trapped. Each charge has the lowest sites, shape and spin that were found for it, so a level may join states on unlike sites. Levels are thermodynamic. Stable charges, structures and unlabelled values are HSE06's. A level at or just beyond an edge is of a localised state, and may lie inside the real gap, above all where HSE06's is too narrow. Another functional's values are for the same charges, from its own valence band, and may lie outside its own gap. They're left out where no such state was obtained in it, or its lowest isn't counted. A state isn't counted if a carrier has over 30% of its weight spread on the far half of the atoms, so shallow, hydrogen-like levels are missing, and such a donor or acceptor shows as charged across the gap. Nor is one in which the host breaks down at an extreme charge, by joining its anions with more holes than the parts bring or by further atoms leaving their sites, though most that have a milder charge's shape do count, as do most pairs with v_O at +2. Such states weren't searched in full. A state's energy is its cell's less the perfect cell's, with its electrons exchanged at the valence band's top and no reservoir for its atoms. Its nearest atoms are in Å from its middle. An atom's moment is the spin in its share of the cell, which can be a neighbour's dangling bond's. A small v is a vacancy.", "notes_with_values_in_HSE06_unless_they_name_another_method": ["Some of these results are doubtful; see the notes after them."], "band_gap_eV": {"HSE06": 5.6, "PBE0": 6.32, "r2SCAN": 4.88}, "binding_energies": {"at_fixed_charge": [{"reaction": "Li_Al(+1) + Y_Al(+1) → Li_Al–Y_Al(+2)", "doubt": "Undecided, since in HSE06 it would move by +0.4 eV with the rearranged states that aren't counted.", "binding_eV": {"HSE06": 0.92, "PBE0": 0.93, "r2SCAN": 0.29, "r2SCAN_in_the_large_cell": 0.31}}, {"reaction": "Li_Al(+1) + Y_Al(0) → Li_Al–Y_Al(+1)", "binding_eV": {"HSE06": 0.97, "PBE0": 0.98, "r2SCAN": 0.42, "r2SCAN_in_the_large_cell": 0.41}}, {"reaction": "Li_Al(-1) + Y_Al(0) → Li_Al–Y_Al(-1)", "binding_eV": {"HSE06": 0.29, "PBE0": 0.29, "r2SCAN": 0.31, "r2SCAN_in_the_large_cell": 0.31}}, {"reaction": "Li_Al(-2) + Y_Al(0) → Li_Al–Y_Al(-2)", "binding_eV": {"HSE06": 0.18, "PBE0": 0.18, "r2SCAN": 0.18, "r2SCAN_in_the_large_cell": 0.2}}], "by_fermi_level_in_HSE06": [{"fermi_level": "the valence band's top", "reaction": "Li_Al(+1) + Y_Al(+1) → Li_Al–Y_Al(+2)", "binding_eV": {"HSE06": 0.92}}, {"fermi_level": "mid-gap", "reaction": "Li_Al(-2) + Y_Al(0) → Li_Al–Y_Al(-2)", "binding_eV": {"HSE06": 0.18}}, {"fermi_level": "the conduction band's bottom", "reaction": "Li_Al(-2) + Y_Al(0) → Li_Al–Y_Al(-2)", "binding_eV": {"HSE06": 0.18}}], "between_neutral_defects_in_HSE06": {"binding_eV": {"HSE06": 0.32}, "with_their_carriers_in_the_crystal": []}, "further_apart_in_r2SCAN": {"charge": -2, "about": "Some pairings beyond nearest neighbours, on the nearest pair's kinds of site, each relaxed once at its spin, with no search. A negative energy means that it's bound more strongly.", "pairings": [{"sites_apart_Å": 4.37, "energy_above_the_nearest_pair_eV": {"r2SCAN": 0.09}}, {"sites_apart_Å": 4.37, "energy_above_the_nearest_pair_eV": {"r2SCAN": 0.11}}, {"sites_apart_Å": 4.37, "energy_above_the_nearest_pair_eV": {"r2SCAN": 0.14}}]}}, "stable_charges_in_HSE06": [2, 1, -1, -2], "charge_transition_levels": [{"transition": "(+2/+1)", "above_valence_band_eV": {"HSE06": 0.07, "PBE0": 0.43, "r2SCAN": -0.36, "r2SCAN_in_the_large_cell": -0.35}, "below_conduction_band_in_HSE06_eV": 5.53}, {"transition": "(+1/-1)", "above_valence_band_eV": {"HSE06": 1.13, "PBE0": 1.5, "r2SCAN": 0.41, "r2SCAN_in_the_large_cell": 0.4}, "below_conduction_band_in_HSE06_eV": 4.47}, {"transition": "(-1/-2)", "above_valence_band_eV": {"HSE06": 1.92, "PBE0": 2.29, "r2SCAN": 1.48, "r2SCAN_in_the_large_cell": 1.47}, "below_conduction_band_in_HSE06_eV": 3.68}], "levels_of_metastable_charges_between": [{"transition": "(+1/0)", "above_valence_band_eV": {"HSE06": 1.13, "PBE0": 1.51, "r2SCAN": 0.15, "r2SCAN_in_the_large_cell": 0.14}, "below_conduction_band_in_HSE06_eV": 4.47}, {"transition": "(0/-1)", "above_valence_band_eV": {"HSE06": 1.12, "PBE0": 1.5, "r2SCAN": 0.67, "r2SCAN_in_the_large_cell": 0.66}, "below_conduction_band_in_HSE06_eV": 4.48}], "parts_alone": {"Li_Al": {"stable_charges_in_HSE06": [1, 0, -1, -2], "charge_transition_levels": [{"transition": "(+1/0)", "above_valence_band_eV": {"HSE06": 0.48, "PBE0": 0.85, "r2SCAN": 0.08, "r2SCAN_in_the_large_cell": 0.07}, "below_conduction_band_in_HSE06_eV": 5.12}, {"transition": "(0/-1)", "above_valence_band_eV": {"HSE06": 1.1, "PBE0": 1.47, "r2SCAN": 0.63, "r2SCAN_in_the_large_cell": 0.63}, "below_conduction_band_in_HSE06_eV": 4.5}, {"transition": "(-1/-2)", "above_valence_band_eV": {"HSE06": 1.81, "PBE0": 2.18, "r2SCAN": 1.35, "r2SCAN_in_the_large_cell": 1.36}, "below_conduction_band_in_HSE06_eV": 3.79}]}, "Y_Al": {"stable_charges_in_HSE06": [1, 0], "charge_transition_levels": [{"transition": "(+1/0)", "above_valence_band_eV": {"HSE06": 0.12, "PBE0": 0.48, "r2SCAN": -0.23, "r2SCAN_in_the_large_cell": -0.25}, "below_conduction_band_in_HSE06_eV": 5.48}], "levels_at_or_just_beyond_an_edge_in_HSE06": [{"transition": "(0/-1)", "above_valence_band_eV": {"HSE06": 5.86, "PBE0": 6.24, "r2SCAN": 5.24, "r2SCAN_in_the_large_cell": 5.26}, "below_conduction_band_in_HSE06_eV": -0.26, "below_conduction_band_in_PBE0_eV": 0.08}]}}, "states": [{"method": "HSE06", "charge": 3, "stable_for_fermi_levels_eV": null, "net_spin_μB": 3, "structure": "One Li lies on a 4-fold site of Al, with 4 N at 1.98 to 2.15 Å. One Y lies on a 4-fold site of Al, with 5 N at 2.12 to 2.93 Å. Those two atoms are 3.16 Å apart. Its largest moments, in μB, are 0.74 on N, 0.74 on N, 0.73 on N, -0.70 on N, 0.67 on N and 0.11 on Y. With opposed moments it may be a broken-symmetry stand-in, in which case the true spin state and the gaps to other spins may differ.", "energy_eV": {"HSE06": -2971.958}, "of_which_Kumagai_Oba_correction_eV": 1.918}, {"method": "HSE06", "charge": 2, "stable_for_fermi_levels_eV": [0.0, 0.07], "net_spin_μB": 2, "structure": "One Li lies 0.46 Å from a 4-fold site of Al, with 4 N at 1.84 to 2.07 Å. One Y lies 0.41 Å from a 4-fold site of Al, with 5 N at 2.14 to 2.79 Å. Those two atoms are 3.10 Å apart. Of the host's other atoms, these have drawn together: N–N from 3.11 to 1.39 Å. Of the host's other atoms, these have drawn apart: N–Al from 1.89 to 3.23 Å. Its largest moments, in μB, are 0.71 on N, 0.43 on N, 0.37 on N and 0.11 on Li.", "energy_eV": {"HSE06": -2973.625}, "of_which_Kumagai_Oba_correction_eV": 0.891, "nearest_atoms": ["Li -1.52 0.20 0.19", "Y 1.52 -0.20 -0.19", "N -1.21 1.82 -0.62", "N -1.92 -1.35 -0.84", "N -1.24 -0.10 2.18", "N -0.54 -1.31 -0.81", "N 1.86 1.86 -0.64", "N 3.49 -1.07 -0.64", "N 1.83 -0.12 2.00"], "next_state_found": {"method": "HSE06", "higher_by_eV": {"HSE06": 0.91}, "net_spin_μB": 2, "structure": "One Li lies on a 4-fold site of Al, with 4 N at 1.96 to 2.15 Å. One Y lies on a 4-fold site of Al, with 5 N at 2.14 to 2.83 Å. Those two atoms are 3.18 Å apart. Its largest moments, in μB, are 0.78 on N, 0.74 on N, 0.72 on N and -0.71 on N. With opposed moments it may be a broken-symmetry stand-in, in which case the true spin state and the gaps to other spins may differ."}}, {"method": "HSE06", "charge": 1, "stable_for_fermi_levels_eV": [0.07, 1.13], "net_spin_μB": 1, "structure": "One Li lies 0.43 Å from a 4-fold site of Al, with 4 N at 1.87 to 2.07 Å. One Y lies 0.42 Å from a 4-fold site of Al, with 5 N at 2.15 to 2.85 Å. Those two atoms are 3.00 Å apart. Of the host's other atoms, these have drawn together: N–N from 3.11 to 1.38 Å. Of the host's other atoms, these have drawn apart: N–Al from 1.89 to 3.24 Å. Its largest moments, in μB, are 0.43 on N and 0.36 on N.", "energy_eV": {"HSE06": -2973.559}, "of_which_Kumagai_Oba_correction_eV": 0.25, "nearest_atoms": ["Li -1.48 0.19 0.18", "Y 1.48 -0.19 -0.18", "N -1.22 1.83 -0.68", "N -1.23 -0.09 2.02", "N -1.93 -1.35 -0.90", "N -0.54 -1.32 -0.88", "N 1.84 1.87 -0.67", "N 1.83 -0.11 1.99", "N 3.46 -1.05 -0.67"], "next_state_found": {"method": "HSE06", "higher_by_eV": {"HSE06": 0.51}, "net_spin_μB": 1, "structure": "One Li lies on a 4-fold site of Al, with 4 N at 1.94 to 2.09 Å. One Y lies 0.33 Å from a 4-fold site of Al, with 5 N at 2.14 to 2.71 Å. Those two atoms are 2.96 Å apart. Its largest moments, in μB, are 0.76 on N, 0.76 on N, -0.70 on N and 0.10 on Li. With opposed moments it may be a broken-symmetry stand-in, in which case the true spin state and the gaps to other spins may differ."}}, {"method": "HSE06", "charge": 0, "stable_for_fermi_levels_eV": null, "net_spin_μB": 2, "structure": "One Li lies on a 4-fold site of Al, with 4 N at 1.91 to 2.20 Å. One Y lies 0.30 Å from a 4-fold site of Al, with 5 N at 2.14 to 2.72 Å. Those two atoms are 2.92 Å apart. Its largest moments, in μB, are 0.77 on N, 0.73 on N and 0.10 on N.", "energy_eV": {"HSE06": -2972.426}, "of_which_Kumagai_Oba_correction_eV": 0}, {"method": "HSE06", "charge": -1, "stable_for_fermi_levels_eV": [1.13, 1.92], "net_spin_μB": 1, "structure": "One Li lies on a 4-fold site of Al, with 4 N at 1.95 to 2.18 Å. One Y lies on a 4-fold site of Al, with 5 N at 2.15 to 2.70 Å. Those two atoms are 3.01 Å apart. Its largest moments, in μB, are 0.71 on N.", "energy_eV": {"HSE06": -2971.302}, "of_which_Kumagai_Oba_correction_eV": 0.121, "nearest_atoms": ["Li 0.00 -0.89 -1.22", "Y 0.00 0.89 1.22", "N -1.67 -1.81 -1.60", "N 1.67 -1.82 -1.59", "N 0.00 1.11 -1.48", "N -1.79 2.00 0.81", "N 1.80 2.00 0.81", "N 0.00 -1.25 0.93", "N 0.00 0.94 3.49"], "next_state_found": {"method": "HSE06", "higher_by_eV": {"HSE06": 0.08}, "net_spin_μB": 1, "structure": "One Y lies on a 4-fold site of Al, with 4 N at 2.15 to 2.19 Å. One Li lies on a 4-fold site of Al, with 4 N at 1.96 to 2.16 Å. Those two atoms are 2.95 Å apart. Its largest moments, in μB, are 0.64 on N and 0.17 on N."}}, {"method": "HSE06", "charge": -2, "stable_for_fermi_levels_eV": [1.92, 5.6], "net_spin_μB": 0, "structure": "One Li lies on a 4-fold site of Al, with 4 N at 1.98 to 2.12 Å. One Y lies on a 4-fold site of Al, with 5 N at 2.08 to 2.74 Å. Those two atoms are 2.95 Å apart.", "energy_eV": {"HSE06": -2969.381}, "of_which_Kumagai_Oba_correction_eV": 0.658, "nearest_atoms": ["Li 0.00 -0.93 -1.14", "Y 0.00 0.93 1.14", "N -1.68 -1.80 -1.73", "N 1.68 -1.80 -1.73", "N 0.00 -1.13 0.88", "N 0.00 1.14 -1.59", "N 1.83 2.02 0.70", "N -1.82 2.03 0.70", "N 0.00 0.98 3.42"], "next_state_found": {"method": "HSE06", "higher_by_eV": {"HSE06": 0.06}, "net_spin_μB": 0, "structure": "One Y lies on a 4-fold site of Al, with 5 N at 2.12 to 3.09 Å. One Li lies on a 4-fold site of Al, with 4 N at 2.01 to 2.04 Å. Those two atoms are 3.07 Å apart."}}, {"method": "HSE06", "charge": -3, "stable_for_fermi_levels_eV": null, "net_spin_μB": 1, "structure": "One Li lies on a 4-fold site of Al, with 4 N at 2.00 to 2.11 Å. One Y lies on a 4-fold site of Al, with 5 N at 2.13 to 2.78 Å. Those two atoms are 2.98 Å apart. Its largest moments, in μB, are 0.20 on Y.", "energy_eV": {"HSE06": -2962.68}, "of_which_Kumagai_Oba_correction_eV": 1.544}], "search": {"charges_tried": [-4, -3, -2, -1, 0, 1, 2, 3, 4], "r2SCAN_relaxations_in_the_small_cell": 557, "r2SCAN_relaxations_in_the_main_cell": 70, "HSE06_relaxations": 40}, "host_crystal": {"lattice": "relaxed in r²SCAN", "primitive_cell_Å": ["3.1066 0.0000 0.0000", "-1.5533 2.6904 0.0000", "0.0000 0.0000 4.9785"], "atoms_Å": ["Al 0.0000 1.7936 0.0010", "Al 1.5533 0.8968 2.4902", "N 0.0000 1.7936 1.9008", "N 1.5533 0.8968 4.3900"], "static_permittivity_in_r2SCAN_xx_yy_zz": [7.7, 7.7, 9.1], "supercells": {"small": {"atoms": 72, "nearest_image_Å": 9.6}, "main": {"atoms": 160, "nearest_image_Å": 12.4, "matrix": [[-4, 0, 0], [1, -2, 2], [2, 5, 0]], "k_point": [0.188, 0.145, 0.25]}, "large": {"atoms": 320, "nearest_image_Å": 15.9}}}, "notes_on_the_results": {"notes_with_values_in_HSE06_unless_they_name_another_method": ["Li_Al–Y_Al(+2) has more bonds between the host's anions than at -2, so its further holes may be held by the rearranged host as much as by the defect.", "Li_Al–Y_Al(+1) has more bonds between the host's anions than at -2, so its further holes may be held by the rearranged host as much as by the defect.", "Li_Al–Y_Al(+2) has a state in which atoms of the host have joined or left their sites to take the further holes, which isn't counted. It would lie under the less positive charges for a Fermi level below 0.50 eV. The state that is given lies 0.43 eV above it.", "Li_Al–Y_Al(+3) has a state in which atoms of the host have joined or left their sites to take the further holes, which isn't counted. It would lie under the less positive charges for a Fermi level below 0.41 eV.", "Li_Al(+1) has another spin within 0.1 eV, so its spin is undecided.", "Li_Al(+3) has a state in which atoms of the host have joined or left their sites to take the further holes, which isn't counted. It would lie under the less positive charges for a Fermi level below 0.23 eV.", "Li_Al(+4) has a state in which atoms of the host have joined or left their sites to take the further holes, which isn't counted. It would lie under the less positive charges for a Fermi level below 0.09 eV."]}, "run_times": ["search of many r²SCAN relaxations, four at a time, in the small cell, 12 runs (72 atoms): 343 to 1,773 s each on 16 vCPUs (AMD EPYC).", "r²SCAN relaxation, in the main cell, 74 runs: 26 to 188 s each on 8 vCPUs (AMD EPYC, Intel Xeon).", "HSE06 band edges, in the primitive cell (4 atoms): 8 s on 32 vCPUs (AMD EPYC).", "r²SCAN band edges, in the primitive cell, 2 runs (4 atoms): 6 to 10 s each on 32 vCPUs (AMD EPYC).", "HSE06 relaxation, in the main cell, 41 runs: 5 to 22 s each on one H100.", "r²SCAN relaxation, in the large cell: 29 s on 32 vCPUs (AMD EPYC).", "r²SCAN relaxation, in the large cell, 5 runs: 5 to 8 s each on one H100.", "PBE0 relaxation, in the main cell, 6 runs: 4 to 10 s each on one H100.", "PBE0 band edges, in the primitive cell (4 atoms): 9 s on 32 vCPUs (AMD EPYC)."]}